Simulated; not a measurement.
{"formula": "NaYb(CO3)F2", "space_group": "Pnma", "property": "Bader charges", "method": {"name": "r²SCAN, with Bader's analysis of the density", "program": "our DFT code", "known_error": "In our tests on over 100 crystals, our DFT code's and VASP's mean charges of an element differed by 0.01 e in the median, and by about 0.3 e at most, in perchlorates, where our DFT code's match a calculation with all the electrons."}, "notes": ["A Bader charge is not an oxidation state: in a salt it's usually smaller, and in an alloy it also counts how the atoms share the space.", "Our own script averages the atoms' charges, and gives any maximum of the density on a bond between two like atoms of a non-metal or metalloid to those atoms.", "The values leave out spin–orbit coupling.", "The remaining notes are on the crystal's structure and ground state.", "r²SCAN binds trivalent Yb too weakly, by about 0.6 eV for each Yb atom beyond its usual error, and divalent YbCl₂ by 0.4, in our tests against measurement. It also puts Yb's filled 4f levels too high, which narrows the gap of a compound of divalent Yb or closes it.", "Beside the open 4f shell of trivalent Ce, Eu or Yb, the gap in r²SCAN usually opens at the 4f levels, and was 4 to 8 times too narrow in our tests on five oxides.", "With spin–orbit coupling a gap in r²SCAN is usually too narrow, so it needn't be nearer the real one than the gap without.", "r²SCAN can choose the wrong magnetic order, or give one to a crystal that really has none."], "caution": "The crystal's structure or ground state is in some doubt; see the notes after the results.", "values": {"mean_charges_e": {"Na": 0.91, "Yb": 2.3, "C": 2.39, "O": -1.32, "F": -0.82}, "mean_basin_volumes_Å3": {"Na": 8.2, "Yb": 11.7, "C": 3.3, "O": 15.4, "F": 14.1}}, "structure": {"cell": {"a": 6.236, "b": 6.88, "c": 9.108}, "sites": [["Na", "4c", 0.1691, 0.25, 0.2176], ["Yb", "4c", 0.0121, 0.25, 0.5757], ["C", "4c", 0.4574, 0.25, 0.5603], ["O", "4c", 0.1586, 0.25, 0.9553], ["O", "4c", 0.3325, 0.25, 0.4481], ["O", "4c", 0.3649, 0.25, 0.6877], ["F", "8d", 0.0441, 0.5593, 0.6307]], "relaxed_in": "r²SCAN", "starting_structure": "a measured one from the Crystallography Open Database"}, "ground_state": {"method": "r²SCAN", "program": "our DFT code", "energy_above_hull_meV_per_atom": 0, "magnetic_order": "ferromagnetic", "kind_of_order_is_decided_in_this_method": false}, "notes_on_the_results": {"notes": ["The remaining notes are on the crystal's structure and ground state.", "The magnetic order is undecided, since the lowest states are too close to rank with confidence.", "The ground state's band edges weren't searched for again with spin–orbit coupling, so its gap with that may be too wide."]}, "run_times": {"this_property": ["Our DFT code, r²SCAN single point with Bader charges (32 atoms, 96 k-points, spin-polarised): 84 s on 16 vCPUs (AMD EPYC)."]}}